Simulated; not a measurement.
{"property": "how strain changes a hop's barrier", "host": "zinc-blende ZnTe", "formula": "ZnTe", "defect": "P on a site of Te paired with a vacancy of Te", "symbol": "P_Te–v_Te", "method": "Plane-wave PAW DFT, in a supercell of 256 sites with one k-point away from Γ, Gaussian smearing of 0.01 eV and no symmetry, at 0 K and without vibrations, dispersion or spin–orbit coupling. The starts are the lowest form and the highest saddle of the lowest path for long-range travel that a search with elastic bands had found in r²SCAN, without strain and with an older build. That path keeps the vacancy within 6.0 Å of the guest. r²SCAN relaxed the atoms to 0.005 eV/Å without strain, and to 0.01 at each strain of the series. The saddle, to twice those forces, came from a minimum-mode search that tested its curvature and order once but not its ends, and was mostly followed by relaxations across that mode and our own Newton steps along it. HSE06 and PBEsol each moved the atoms again, without strain. Each method has its own lattice and elastic constants, and its cutoff's middle is 450 eV in r²SCAN, 390 eV in HSE06 and 390 eV in PBEsol. Each relaxed cell was searched for lower electronic states. A strained one starts from the unstrained structure and magnetic order, so another form may come lower under strain. Dipoles come from the stress less the perfect supercell's, averaged over the defect's own symmetry. Charged formation energies have Kumagai and Oba's correction, with r²SCAN's static permittivity and its slope in the strain. Their dipoles take the band edge's own slope, in place of the program's estimated offset. A barrier is a plain difference of energies.", "known_error": "This kind missed its check against measurements. The main methods missed five measured migration volumes, all small, by 93% of their mean size on average. Only one was in a host with a gap, germanium, where r²SCAN has the right sign but over twice the size. No saddle's anisotropy was checked. A migration volume can depend on the supercell's size, mostly in oxides and Ge. In r²SCAN a larger supercell changed 13 of 77 migration volumes by over 10% and 0.5 Å³, with a median of 19% among those. Ten of them were among the 32 in oxides, and two among the five in Ge.", "definitions": "Strain and stress are positive in tension. The conventional cell's a lies along x and its b in the plane of x and y, and tensors are listed as xx, yy, zz, yz, xz and xy. The elastic dipole is minus the formation energy's slope in the strain, with the atoms' chemical potentials fixed. The relaxation volume is that energy's slope in the pressure, where 1 Å³ is 6.24 meV/GPa. It's the crystal's change of volume at a fixed number of sites. An atom's listed neighbours are only its nearest, and may leave out bonds that are over about a tenth longer. So these volumes and the series leave out the new site that a vacancy's atom may take elsewhere, which its formation volume and enthalpy would include. A charged defect's values depend on where its electrons go, and have the Fermi level tied to the valence band's top unless they name the conduction band. Where a strain splits either edge, dipoles and slopes take its mean. The barrier is the saddle's energy over the lowest form's, which needn't lie beside it, and leaves out the defect's formation. The migration dipole is the saddle's less the mean over the lowest form's orientations, and a positive migration volume means that pressure raises the barrier. Under biaxial strain the crystal is a film on the named plane with a free face, and under uniaxial stress a bar along the named direction with free sides, both by linear elasticity. Planes or directions that are alike in r²SCAN are listed apart where another method tells them apart. They may be alike only by chance. Otherwise that method's state has less symmetry, or a slight distortion was averaged away in r²SCAN, and then which of them is singled out is arbitrary. Slopes are for the printed orientation under each equivalent plane or direction. The series takes at each sign the one that lowers the energy most, as if the defect could turn, and does so for the form and the saddle separately, so it gives the easiest copy of this hop, which needn't be enough for long-range travel. The barrier's slopes hold only while a strain splits the lowest form's orientations by less than kT.", "notes": ["Another form lay within 0.15 eV of the lowest, and could fall below it under strain.", "This charge needn't be the stable one at a given Fermi level."], "host_crystal": {"space_group": "F-43m", "a_b_c_Å": {"r²SCAN": [6.114, 6.114, 6.114], "HSE06": [6.146, 6.146, 6.146], "PBEsol": [6.066, 6.066, 6.066]}, "volume_per_atom_Å3": {"r²SCAN": 28.57, "HSE06": 29.02, "PBEsol": 27.9}, "bulk_modulus_GPa": {"r²SCAN": 50, "HSE06": 48, "PBEsol": 50}, "elastic_constants_in_r²SCAN_GPa": {"C11": 72, "C12": 39, "C44": 34}, "band_gap_eV": {"r²SCAN": 1.8, "HSE06": 2.16, "PBEsol": 1.24}, "gap_under_pressure_meV_per_GPa": {"r²SCAN": 101.0, "HSE06": 109.3, "PBEsol": 94.1}}, "lowest_form": {"charge": -1, "net_spin_μB": 0, "structure_in_r²SCAN": {"point_group_within_0.04_Å": "1", "in_words": "One P has 4 Zn at 2.27 to 2.33 Å, and lies on a site of Te, which in the perfect crystal has 4 neighbours at a mean 2.65 Å. A site of Te, which in the perfect crystal has 4 neighbours at a mean 2.65 Å, is empty, with 1 Zn at 1.80 Å, 1 Zn at 2.07 Å and 2 Zn at 3.18 to 3.27 Å from its middle. The host's other largest moves are Zn by 1.19 Å, Zn by 0.68 Å, Zn by 0.66 Å and Zn by 0.53 Å.", "nearest_atoms_Å": ["P -1.55 -1.55 -0.01", "Zn 2.24 3.06 0.69", "Zn 0.48 2.97 -1.06", "Zn -0.45 -0.45 1.65", "Zn -0.17 -2.91 -1.29", "Zn -2.90 -2.89 1.34", "Zn -2.82 -0.11 -1.34", "Zn 3.38 -0.29 -1.83"]}, "Bader_charges_and_volumes_in_r²SCAN": "P -0.88 e and 29.1 Å³; the perfect host's Te -0.61 e and 40.1 Å³; the perfect host's Zn +0.61 e and 17.0 Å³", "elastic_dipole_eV": {"r²SCAN": [-11.3, -8.6, -12.0, -0.9, -3.4, -0.2], "HSE06": [-10.2, -7.6, -10.8, -0.9, -3.4, -0.3], "PBEsol": [-12.8, -10.0, -13.4, -0.5, -3.6, 0.3]}, "relaxation_volume_Å3": {"r²SCAN": -34.2, "HSE06": -32.2, "PBEsol": -38.4}, "relaxation_volume_with_the_Fermi_level_at_the_conduction_band_Å3": {"r²SCAN": -50.4, "HSE06": -49.7, "PBEsol": -53.5}}, "saddle": {"charge": -1, "net_spin_μB": 0, "structure_in_r²SCAN": {"point_group_within_0.04_Å": "1", "in_words": "One P has 4 Zn at 2.23 to 2.47 Å, and lies 1.07 Å from a site of Te, which in the perfect crystal has 4 neighbours at a mean 2.65 Å. One Zn lies between the sites, with 1 P at 2.47 Å, 1 Te at 2.68 Å and 1 Te at 2.89 Å. A site of Te, which in the perfect crystal has 4 neighbours at a mean 2.65 Å, is empty, with 3 Zn at 3.21 to 3.29 Å from its middle. A site of Zn, which in the perfect crystal has 4 neighbours at a mean 2.65 Å, is empty, with 2 Te at 2.44 Å and 1 Te at 2.79 Å from its middle. The host's other largest moves are Zn by 1.11 Å, Zn by 0.71 Å, Zn by 0.65 Å and Zn by 0.61 Å.", "nearest_atoms_Å": ["P -1.00 -2.06 0.38", "Zn -0.52 0.31 -0.15", "Zn -0.44 -1.64 2.50", "Zn -2.94 -1.39 -0.81", "Zn -0.76 -4.38 -0.08", "Te 1.43 3.01 -2.30", "Te -1.43 2.95 0.60", "Te -1.59 0.13 -2.60", "Zn -2.58 -4.44 1.65", "Zn 3.41 2.00 2.52", "Zn 3.33 -1.78 -1.35"]}, "Bader_charges_and_volumes_in_r²SCAN": "P -0.80 e and 28.2 Å³; Zn +0.40 e and 25.7 Å³", "elastic_dipole_eV": {"r²SCAN": [-4.5, -5.8, -1.6, -0.8, 0.0, 1.9], "HSE06": [-3.6, -5.0, -1.0, -0.4, 0.1, 1.6], "PBEsol": [-6.1, -7.2, -3.0, -0.7, 0.6, 1.1]}, "relaxation_volume_Å3": {"r²SCAN": -12.8, "HSE06": -10.8, "PBEsol": -17.3}, "relaxation_volume_with_the_Fermi_level_at_the_conduction_band_Å3": {"r²SCAN": -28.9, "HSE06": -28.3, "PBEsol": -32.3}}, "hop": {"largest_moves_between_its_ends": "P by (3.2, 3.2, 0.0) Å, Zn by (0.9, 1.0, 0.0) Å and Zn by (0.7, -0.2, 0.7) Å", "barrier_eV": {"r²SCAN": 2.53, "HSE06": 2.52, "PBEsol": 2.29}, "migration_dipole_eV": {"r²SCAN": [6.1, 4.8, 9.0, -0.8, 0.0, 1.9], "HSE06": [5.9, 4.5, 8.6, -0.4, 0.1, 1.6], "PBEsol": [6.0, 4.9, 9.1, -0.7, 0.6, 1.1]}, "migration_volume_Å3": {"r²SCAN": 21.4, "HSE06": 21.4, "PBEsol": 21.1}, "slopes_of_the_barrier": {"meV_per_%_of_biaxial_strain": {"(0 0 1)": {"r²SCAN": -12, "HSE06": -12, "PBEsol": -7}, "(0 1 0)": {"r²SCAN": -99, "HSE06": -97, "PBEsol": -96}, "(1 0 0)": {"r²SCAN": -72, "HSE06": -67, "PBEsol": -72}}, "meV_per_%_of_strain_under_uniaxial_stress": {"[1 1 0]": {"r²SCAN": -25, "HSE06": -22, "PBEsol": -15}, "[1 -1 0]": {"r²SCAN": 14, "HSE06": 10, "PBEsol": 8}, "[1 0 -1]": {"r²SCAN": -50, "HSE06": -47, "PBEsol": -42}, "[0 1 1]": {"r²SCAN": -27, "HSE06": -29, "PBEsol": -28}, "[0 1 -1]": {"r²SCAN": -44, "HSE06": -37, "PBEsol": -43}, "[1 0 1]": {"r²SCAN": -49, "HSE06": -49, "PBEsol": -53}}}, "classical_rates_with_an_assumed_prefactor_of_1e13_per_s": {"at_400_°C": {"log10_of_hops_per_s": {"r²SCAN": -5.9, "HSE06": -5.9, "PBEsol": -4.1}, "factor_at_1_GPa_of_pressure": {"r²SCAN": 0.099, "HSE06": 0.1, "PBEsol": 0.1}, "range_of_the_methods_in_decades": 1.8}}}, "agreement_of_the_methods": "Each of the defect's volumes and slopes has 3 methods. Of the 14 that aren't close to zero, they agree on every sign, and their range is a median 14% of the largest size.", "series_in_r²SCAN": {"hydrostatic_pressure": {"volume_change_%": [-1.5, 0.0, 1.5], "pressure_GPa": [0.77, 0.0, -0.72], "lowest_form": {"mean_distance_from_P_to_its_4_nearest_Zn_Å": [2.306, 2.316, 2.325], "mean_distance_from_an_empty_site_of_Te_to_its_neighbours_Å": [2.516, 2.58, 2.639]}, "saddle": {"mean_distance_from_P_to_its_4_nearest_Zn_Å": [2.354, 2.361, 2.369], "mean_distance_from_an_empty_site_of_Te_to_its_neighbours_less_any_that_has_left_its_site_Å": [3.211, 3.253, 3.291]}, "barrier_eV": [2.632, 2.529, 2.431]}, "biaxial_strain_on_(0 0 1)_unless_another_is_named": {"strain_%": [-2.0, -1.0, 0.0, 1.0, 2.0], "stress_GPa": [-1.47, -0.71, 0.0, 0.66, 1.27], "volume_change_per_unit_strain": 0.91, "lowest_form": {"plane": ["(0 1 0)", "(0 1 0)", null, "(0 0 1)", "(0 0 1)"], "mean_distance_from_P_to_its_4_nearest_Zn_Å": [2.304, 2.31, 2.316, 2.32, 2.325], "mean_distance_from_an_empty_site_of_Te_to_its_neighbours_Å": [2.531, 2.55, 2.58, 2.622, 2.665]}, "saddle": {"plane": ["(0 0 1)", "(0 0 1)", null, "(0 1 0)", "(0 1 0)"], "mean_distance_from_P_to_its_4_nearest_Zn_Å": [2.358, 2.358, 2.361, 2.366, 2.371], "mean_distance_from_an_empty_site_of_Te_to_its_neighbours_less_any_that_has_left_its_site_Å": [3.187, 3.224, 3.253, 3.277, 3.302]}, "barrier_eV": [2.636, 2.584, 2.529, 2.454, 2.368]}, "uniaxial_stress_along_[1 1 0]_unless_another_is_named": {"strain_%": [-1.0, 0.0, 1.0], "stress_GPa": [-0.69, 0.0, 0.66], "volume_change_per_unit_strain": 0.45, "lowest_form": {"direction": ["[1 0 1]", null, "[1 -1 0]"], "mean_distance_from_P_to_its_4_nearest_Zn_Å": [2.313, 2.316, 2.319], "mean_distance_from_an_empty_site_of_Te_to_its_neighbours_Å": [2.563, 2.58, 2.609]}, "saddle": {"direction": ["[1 -1 0]", null, "[1 0 -1]"], "mean_distance_from_P_to_its_4_nearest_Zn_Å": [2.357, 2.361, 2.362], "mean_distance_from_an_empty_site_of_Te_to_its_neighbours_less_any_that_has_left_its_site_Å": [3.243, 3.253, 3.27]}, "barrier_eV": [2.574, 2.529, 2.493]}}, "run_times": ["r²SCAN relaxation and search for lower states of the perfect supercell, in the DFT code (256 atoms): 494 s on 32 vCPUs (AMD EPYC).", "r²SCAN relaxation and search for lower states, in the DFT code (255 atoms): 841 s on 32 vCPUs (AMD EPYC 9755).", "r²SCAN relaxations and searches for lower states under strain of the perfect supercell, in the DFT code, 6 runs (256 atoms): 1,006 to 2,135 s each on 32 vCPUs (AMD EPYC 9755, Intel Xeon 6975P-C).", "r²SCAN relaxations and searches for lower states under strain, in the DFT code (255 atoms): 5,703 s on 32 vCPUs (Intel Xeon 6975P-C).", "r²SCAN saddle search and search for lower states, in the DFT code (255 atoms): 2,030 s on 32 vCPUs (AMD EPYC).", "r²SCAN saddle searches and searches for lower states under strain, in the DFT code (255 atoms): 9,524 s on 32 vCPUs (Intel Xeon 6975P-C).", "HSE06 relaxation and search for lower states of the perfect supercell, in the DFT code (256 atoms): 110 s on one H100.", "HSE06 relaxation and search for lower states, in the DFT code (255 atoms): 129 s on one H100.", "HSE06 saddle search and search for lower states, in the DFT code (255 atoms): 442 s on one H100.", "PBEsol relaxation and search for lower states of the perfect supercell, in the DFT code (256 atoms): 418 s on 32 vCPUs (AMD EPYC 9755).", "PBEsol relaxation and search for lower states, in the DFT code (255 atoms): 515 s on 32 vCPUs (Intel Xeon 6975P-C).", "PBEsol saddle search and search for lower states, in the DFT code (255 atoms): 784 s on 32 vCPUs (Intel Xeon 6975P-C)."]}